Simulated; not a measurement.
{"series": "F, at the dangling bond that H176 leaves in a stack of Si₃N₄ on the polar faces of Al₀.₂₅Ga₀.₇₅N, and in stacks of the same bonding, by the channel's share of Al", "what_changes": "the channel's share of Al", "about": "These values are gathered from the members' own records, and the series may have further members that aren't given here. A pair of members is compared in the methods that have both. The methods disagree on it if two put it in opposite orders, each by more than any stated margin, and it's otherwise too close to tell if one is within that margin. Signs are counted likewise. A percentage is null where the mean size is within the margin. Agreement between methods doesn't show that they're right.", "quantities": [{"quantity": "the binding energy against the free atoms or radicals, in eV, with the Fermi level at mid-gap in the material that each member names", "methods_and_checks": [{"for": ["0%: a dangling bond on N, backed by two Si, with GaN"], "about": "Plane-wave PAW DFT, with waves that fade out about a cutoff of 510 eV and end at 561, the one k-point (¼, ¼, ¼) and 0.01 eV of Gaussian smearing. The meta-GGA r²SCAN and the screened hybrid HSE06 each relaxed all the atoms, at a fixed lattice. The learned potential PET-MAD proposed the forms. Each defect is in its lowest held charge, and a group such as OH is whole unless a note says otherwise. A layer's band edges are calculated apart, in the same functional on a k-mesh, and lined up by the potential at its inner atoms. They are the bulk material's, and lack a thin layer's confinement, though a monolayer's are those of the lone sheet. A crystal's have r²SCAN's shift from spin–orbit coupling, which nothing else has, and a glass's lie in the tails of its bands. Against 10 measured activation energies of H₂'s reaction with dangling bonds and of the H's loss, with zero-point terms, HSE06 was 0.35 eV off on average (16% of their size). That missed our marks, but beat predicting no change between like cases. The others' mean misses were: HISS 0.36 eV (17%), r²SCAN 0.39 eV (18%). At the Si and Ge of a channel, its barriers counted from H₂ in the gas were on average 0.33 eV too low (21%), and its energies to free an H atom 0.48 eV too high (18%). Some of the measured barriers count from H₂ dissolved in the oxide, which could move that first error by 0.1 eV (6%) either way. Those are all in Si, SiGe, SiC or SiO₂, and no other material's, passivant's or step's energy was checked. r²SCAN's anharmonic X–H stretches were on average 2.6% from 12 measured ones, some of them on free surfaces. That failed our check, as it did no better between like cases than predicting no change. Against 10 measured levels of dangling bonds at Si and SiC under SiO₂, HSE06 was 0.58 eV off on average (28% of the gap). That failed our check, as it did no better between like cases than predicting no change. On Si its +1/0 levels were on average 0.31 eV too low (28%), and its 0/−1 levels 0.13 eV too high (12%). On SiC those of a C adatom over a second-layer C, which may not be the measured centre, were 2.01 eV too high (62%). On the hollow site, which was tried afterwards, its +1/0 level was 0.43 eV too low (13%), and its 0/−1 level 0.92 eV too high (28%). Against 46 measured levels of main-group defects in bulk crystals, placed in the middle of such stacks' channels, HSE06 gave a value for 43, and was 0.13 eV off on average (7% of the gap). That missed our marks, but beat predicting no change between like cases. Against 24 measured levels of transition metals placed likewise, HSE06 was 0.18 eV off on average (13% of the gap). That passed our check. Against 9 measured levels in insulators, which are less surely assigned, HSE06 gave a value for 7, and was 0.54 eV off on average (8% of the insulator's calculated gap), mostly too low. That missed our marks, but beat predicting no change between like cases. Against 36 measured valence offsets at insulators, HSE06 was 0.73 eV off on average (36% of their size), mostly too low. That missed our marks, but beat predicting no change between like cases. HSE06's isotropic hyperfine couplings were a median of 22% from 9 measured ones. That missed our marks, but beat predicting no change between like cases. For Si₃N₄ on the polar faces of GaN, the HSE06 barrier for holes from amorphous Si₃N₄ into GaN, at its (0001) face, is 0.10 eV (23%) over the median of 4 laboratories' measurements, which span 1.6 eV. For Si₃N₄ on the polar faces of GaN, the HSE06 barrier for holes from GaN into amorphous Si₃N₄, at its (000-1) face, is 0.51 eV (11% of the latter layer's calculated gap) under the median of 2 laboratories' measurements. At the nitride's K centre (a dangling bond on Si with three N behind it), HSE06 had the neutral's spin on that Si, as measured, at 6 of 6 sites, and the measured negative U at 2 of 6 sites (with no value at 1). The mean of its two levels was 1.22 eV too low (27% of the gap). This is no independent check. "}, {"for": ["25%: a dangling bond on N, backed by two Si, with Al₀.₂₅Ga₀.₇₅N"], "about": "Plane-wave PAW DFT, with waves that fade out about a cutoff of 510 eV and end at 561, the one k-point (¼, ¼, ¼) and 0.01 eV of Gaussian smearing. The meta-GGA r²SCAN and the screened hybrid HSE06 each relaxed all the atoms, at a fixed lattice. The learned potential PET-MAD proposed the forms. Each defect is in its lowest held charge, and a group such as OH is whole unless a note says otherwise. A layer's band edges are calculated apart, in the same functional on a k-mesh, and lined up by the potential at its inner atoms. They are the bulk material's, and lack a thin layer's confinement, though a monolayer's are those of the lone sheet. A crystal's have r²SCAN's shift from spin–orbit coupling, which nothing else has, and a glass's lie in the tails of its bands. Against 10 measured activation energies of H₂'s reaction with dangling bonds and of the H's loss, with zero-point terms, HSE06 was 0.35 eV off on average (16% of their size). That missed our marks, but beat predicting no change between like cases. The others' mean misses were: HISS 0.36 eV (17%), r²SCAN 0.39 eV (18%). At the Si and Ge of a channel, its barriers counted from H₂ in the gas were on average 0.33 eV too low (21%), and its energies to free an H atom 0.48 eV too high (18%). Some of the measured barriers count from H₂ dissolved in the oxide, which could move that first error by 0.1 eV (6%) either way. Those are all in Si, SiGe, SiC or SiO₂, and no other material's, passivant's or step's energy was checked. r²SCAN's anharmonic X–H stretches were on average 2.6% from 12 measured ones, some of them on free surfaces. That failed our check, as it did no better between like cases than predicting no change. Against 10 measured levels of dangling bonds at Si and SiC under SiO₂, HSE06 was 0.58 eV off on average (28% of the gap). That failed our check, as it did no better between like cases than predicting no change. On Si its +1/0 levels were on average 0.31 eV too low (28%), and its 0/−1 levels 0.13 eV too high (12%). On SiC those of a C adatom over a second-layer C, which may not be the measured centre, were 2.01 eV too high (62%). On the hollow site, which was tried afterwards, its +1/0 level was 0.43 eV too low (13%), and its 0/−1 level 0.92 eV too high (28%). Against 46 measured levels of main-group defects in bulk crystals, placed in the middle of such stacks' channels, HSE06 gave a value for 43, and was 0.13 eV off on average (7% of the gap). That missed our marks, but beat predicting no change between like cases. Against 24 measured levels of transition metals placed likewise, HSE06 was 0.18 eV off on average (13% of the gap). That passed our check. Against 9 measured levels in insulators, which are less surely assigned, HSE06 gave a value for 7, and was 0.54 eV off on average (8% of the insulator's calculated gap), mostly too low. That missed our marks, but beat predicting no change between like cases. Against 36 measured valence offsets at insulators, HSE06 was 0.73 eV off on average (36% of their size), mostly too low. That missed our marks, but beat predicting no change between like cases. HSE06's isotropic hyperfine couplings were a median of 22% from 9 measured ones. That missed our marks, but beat predicting no change between like cases. For Si₃N₄ on the polar faces of Al₀.₂₅Ga₀.₇₅N, the HSE06 barrier for holes from Al₀.₂₅Ga₀.₇₅N into amorphous Si₃N₄, at its (0001) face, is 0.83 eV (19% of the latter layer's calculated gap) under one laboratory's measurement. For Si₃N₄ on the polar faces of Al₀.₂₅Ga₀.₇₅N, the HSE06 barrier for electrons from Al₀.₂₅Ga₀.₇₅N into amorphous Si₃N₄, at its (0001) face, is 0.70 eV (94%) over one laboratory's measurement. At the nitride's K centre (a dangling bond on Si with three N behind it), HSE06 had the neutral's spin on that Si, as measured, at 6 of 6 sites, and the measured negative U at 2 of 6 sites (with no value at 1). The mean of its two levels was 1.22 eV too low (27% of the gap). This is no independent check. "}], "members": [{"member": "0%: a dangling bond on N, backed by two Si, with GaN", "note": "At mid-gap HSE06 has the charge +1 when bare, and +1 with the passivant. The stack was built round an H atom at this site, so a larger passivant may have less room than one that was there as the insulator grew. In HSE06's charge +2 the passivant has left the defect's own atoms, and bonds to Si209. In HSE06's charge +1 the passivant has left the defect's own atoms, and bonds to Si209. In HSE06's charge 0 the passivant has left the defect's own atoms, and bonds to Si209. With the passivant: In HSE06's charge +2, +1 and 0 every held start rebonded, so that the defect left the site at which it was made, or spread into the glass.", "HSE06": 5.62, "HISS": 6.16, "r²SCAN": 5.72}, {"member": "25%: a dangling bond on N, backed by two Si, with Al₀.₂₅Ga₀.₇₅N", "note": "At mid-gap HSE06 has the charge +1 when bare, and +1 with the passivant. The stack was built round an H atom at this site, so a larger passivant may have less room than one that was there as the insulator grew. In HSE06's charge +2 the passivant has left the defect's own atoms, and bonds to Si209. In HSE06's charge +1 the passivant has left the defect's own atoms, and bonds to Si209. In HSE06's charge 0 the passivant has left the defect's own atoms, and bonds to Si209. With the passivant: In HSE06's charge +2, +1 and 0 every held start rebonded, so that the defect left the site at which it was made, or spread into the glass.", "HSE06": 5.93, "HISS": 6.51, "r²SCAN": 5.98}], "agreement": {"margin": 0.05, "all methods": {"on_each_member's_sign": {"agree": 2, "disagree": 0}, "on_each_pair's_order": {"agree": 1, "disagree": 0}}, "HISS against HSE06": {"on_each_member's_sign": {"agree": 2, "disagree": 0}, "on_each_pair's_order": {"agree": 1, "disagree": 0}, "mean_difference": 0.56, "mean_absolute_difference_as_percent_of_the_mean_size": 9.7, "mean_absolute_difference_in_changes_between_members_as_percent_of_their_mean_size": 12.9}, "r²SCAN against HSE06": {"on_each_member's_sign": {"agree": 2, "disagree": 0}, "on_each_pair's_order": {"agree": 1, "disagree": 0}, "mean_difference": 0.075, "mean_absolute_difference_as_percent_of_the_mean_size": 1.3, "mean_absolute_difference_in_changes_between_members_as_percent_of_their_mean_size": 16.1}}}, {"quantity": "the energy that passivation takes up, in eV, with atoms exchanged with their elements and the Fermi level at mid-gap in the material that each member names", "methods_and_checks": [{"for": ["0%: a dangling bond on N, backed by two Si, with GaN"], "about": "Plane-wave PAW DFT, with waves that fade out about a cutoff of 510 eV and end at 561, the one k-point (¼, ¼, ¼) and 0.01 eV of Gaussian smearing. The meta-GGA r²SCAN and the screened hybrid HSE06 each relaxed all the atoms, at a fixed lattice. The learned potential PET-MAD proposed the forms. Each defect is in its lowest held charge, and a group such as OH is whole unless a note says otherwise. A layer's band edges are calculated apart, in the same functional on a k-mesh, and lined up by the potential at its inner atoms. They are the bulk material's, and lack a thin layer's confinement, though a monolayer's are those of the lone sheet. A crystal's have r²SCAN's shift from spin–orbit coupling, which nothing else has, and a glass's lie in the tails of its bands. Against 10 measured activation energies of H₂'s reaction with dangling bonds and of the H's loss, with zero-point terms, HSE06 was 0.35 eV off on average (16% of their size). That missed our marks, but beat predicting no change between like cases. The others' mean misses were: HISS 0.36 eV (17%), r²SCAN 0.39 eV (18%). At the Si and Ge of a channel, its barriers counted from H₂ in the gas were on average 0.33 eV too low (21%), and its energies to free an H atom 0.48 eV too high (18%). Some of the measured barriers count from H₂ dissolved in the oxide, which could move that first error by 0.1 eV (6%) either way. Those are all in Si, SiGe, SiC or SiO₂, and no other material's, passivant's or step's energy was checked. r²SCAN's anharmonic X–H stretches were on average 2.6% from 12 measured ones, some of them on free surfaces. That failed our check, as it did no better between like cases than predicting no change. Against 10 measured levels of dangling bonds at Si and SiC under SiO₂, HSE06 was 0.58 eV off on average (28% of the gap). That failed our check, as it did no better between like cases than predicting no change. On Si its +1/0 levels were on average 0.31 eV too low (28%), and its 0/−1 levels 0.13 eV too high (12%). On SiC those of a C adatom over a second-layer C, which may not be the measured centre, were 2.01 eV too high (62%). On the hollow site, which was tried afterwards, its +1/0 level was 0.43 eV too low (13%), and its 0/−1 level 0.92 eV too high (28%). Against 46 measured levels of main-group defects in bulk crystals, placed in the middle of such stacks' channels, HSE06 gave a value for 43, and was 0.13 eV off on average (7% of the gap). That missed our marks, but beat predicting no change between like cases. Against 24 measured levels of transition metals placed likewise, HSE06 was 0.18 eV off on average (13% of the gap). That passed our check. Against 9 measured levels in insulators, which are less surely assigned, HSE06 gave a value for 7, and was 0.54 eV off on average (8% of the insulator's calculated gap), mostly too low. That missed our marks, but beat predicting no change between like cases. Against 36 measured valence offsets at insulators, HSE06 was 0.73 eV off on average (36% of their size), mostly too low. That missed our marks, but beat predicting no change between like cases. HSE06's isotropic hyperfine couplings were a median of 22% from 9 measured ones. That missed our marks, but beat predicting no change between like cases. For Si₃N₄ on the polar faces of GaN, the HSE06 barrier for holes from amorphous Si₃N₄ into GaN, at its (0001) face, is 0.10 eV (23%) over the median of 4 laboratories' measurements, which span 1.6 eV. For Si₃N₄ on the polar faces of GaN, the HSE06 barrier for holes from GaN into amorphous Si₃N₄, at its (000-1) face, is 0.51 eV (11% of the latter layer's calculated gap) under the median of 2 laboratories' measurements. At the nitride's K centre (a dangling bond on Si with three N behind it), HSE06 had the neutral's spin on that Si, as measured, at 6 of 6 sites, and the measured negative U at 2 of 6 sites (with no value at 1). The mean of its two levels was 1.22 eV too low (27% of the gap). This is no independent check. "}, {"for": ["25%: a dangling bond on N, backed by two Si, with Al₀.₂₅Ga₀.₇₅N"], "about": "Plane-wave PAW DFT, with waves that fade out about a cutoff of 510 eV and end at 561, the one k-point (¼, ¼, ¼) and 0.01 eV of Gaussian smearing. The meta-GGA r²SCAN and the screened hybrid HSE06 each relaxed all the atoms, at a fixed lattice. The learned potential PET-MAD proposed the forms. Each defect is in its lowest held charge, and a group such as OH is whole unless a note says otherwise. A layer's band edges are calculated apart, in the same functional on a k-mesh, and lined up by the potential at its inner atoms. They are the bulk material's, and lack a thin layer's confinement, though a monolayer's are those of the lone sheet. A crystal's have r²SCAN's shift from spin–orbit coupling, which nothing else has, and a glass's lie in the tails of its bands. Against 10 measured activation energies of H₂'s reaction with dangling bonds and of the H's loss, with zero-point terms, HSE06 was 0.35 eV off on average (16% of their size). That missed our marks, but beat predicting no change between like cases. The others' mean misses were: HISS 0.36 eV (17%), r²SCAN 0.39 eV (18%). At the Si and Ge of a channel, its barriers counted from H₂ in the gas were on average 0.33 eV too low (21%), and its energies to free an H atom 0.48 eV too high (18%). Some of the measured barriers count from H₂ dissolved in the oxide, which could move that first error by 0.1 eV (6%) either way. Those are all in Si, SiGe, SiC or SiO₂, and no other material's, passivant's or step's energy was checked. r²SCAN's anharmonic X–H stretches were on average 2.6% from 12 measured ones, some of them on free surfaces. That failed our check, as it did no better between like cases than predicting no change. Against 10 measured levels of dangling bonds at Si and SiC under SiO₂, HSE06 was 0.58 eV off on average (28% of the gap). That failed our check, as it did no better between like cases than predicting no change. On Si its +1/0 levels were on average 0.31 eV too low (28%), and its 0/−1 levels 0.13 eV too high (12%). On SiC those of a C adatom over a second-layer C, which may not be the measured centre, were 2.01 eV too high (62%). On the hollow site, which was tried afterwards, its +1/0 level was 0.43 eV too low (13%), and its 0/−1 level 0.92 eV too high (28%). Against 46 measured levels of main-group defects in bulk crystals, placed in the middle of such stacks' channels, HSE06 gave a value for 43, and was 0.13 eV off on average (7% of the gap). That missed our marks, but beat predicting no change between like cases. Against 24 measured levels of transition metals placed likewise, HSE06 was 0.18 eV off on average (13% of the gap). That passed our check. Against 9 measured levels in insulators, which are less surely assigned, HSE06 gave a value for 7, and was 0.54 eV off on average (8% of the insulator's calculated gap), mostly too low. That missed our marks, but beat predicting no change between like cases. Against 36 measured valence offsets at insulators, HSE06 was 0.73 eV off on average (36% of their size), mostly too low. That missed our marks, but beat predicting no change between like cases. HSE06's isotropic hyperfine couplings were a median of 22% from 9 measured ones. That missed our marks, but beat predicting no change between like cases. For Si₃N₄ on the polar faces of Al₀.₂₅Ga₀.₇₅N, the HSE06 barrier for holes from Al₀.₂₅Ga₀.₇₅N into amorphous Si₃N₄, at its (0001) face, is 0.83 eV (19% of the latter layer's calculated gap) under one laboratory's measurement. For Si₃N₄ on the polar faces of Al₀.₂₅Ga₀.₇₅N, the HSE06 barrier for electrons from Al₀.₂₅Ga₀.₇₅N into amorphous Si₃N₄, at its (0001) face, is 0.70 eV (94%) over one laboratory's measurement. At the nitride's K centre (a dangling bond on Si with three N behind it), HSE06 had the neutral's spin on that Si, as measured, at 6 of 6 sites, and the measured negative U at 2 of 6 sites (with no value at 1). The mean of its two levels was 1.22 eV too low (27% of the gap). This is no independent check. "}], "members": [{"member": "0%: a dangling bond on N, backed by two Si, with GaN", "note": "At mid-gap HSE06 has the charge +1 when bare, and +1 with the passivant. The stack was built round an H atom at this site, so a larger passivant may have less room than one that was there as the insulator grew. In HSE06's charge +2 the passivant has left the defect's own atoms, and bonds to Si209. In HSE06's charge +1 the passivant has left the defect's own atoms, and bonds to Si209. In HSE06's charge 0 the passivant has left the defect's own atoms, and bonds to Si209. With the passivant: In HSE06's charge +2, +1 and 0 every held start rebonded, so that the defect left the site at which it was made, or spread into the glass.", "HSE06": -4.85, "HISS": -5.51, "r²SCAN": -4.87}, {"member": "25%: a dangling bond on N, backed by two Si, with Al₀.₂₅Ga₀.₇₅N", "note": "At mid-gap HSE06 has the charge +1 when bare, and +1 with the passivant. The stack was built round an H atom at this site, so a larger passivant may have less room than one that was there as the insulator grew. In HSE06's charge +2 the passivant has left the defect's own atoms, and bonds to Si209. In HSE06's charge +1 the passivant has left the defect's own atoms, and bonds to Si209. In HSE06's charge 0 the passivant has left the defect's own atoms, and bonds to Si209. With the passivant: In HSE06's charge +2, +1 and 0 every held start rebonded, so that the defect left the site at which it was made, or spread into the glass.", "HSE06": -5.15, "HISS": -5.86, "r²SCAN": -5.12}], "agreement": {"margin": 0.05, "all methods": {"on_each_member's_sign": {"agree": 2, "disagree": 0}, "on_each_pair's_order": {"agree": 1, "disagree": 0}}, "HISS against HSE06": {"on_each_member's_sign": {"agree": 2, "disagree": 0}, "on_each_pair's_order": {"agree": 1, "disagree": 0}, "mean_difference": -0.685, "mean_absolute_difference_as_percent_of_the_mean_size": 13.7, "mean_absolute_difference_in_changes_between_members_as_percent_of_their_mean_size": 16.7}, "r²SCAN against HSE06": {"on_each_member's_sign": {"agree": 2, "disagree": 0}, "on_each_pair's_order": {"agree": 1, "disagree": 0}, "mean_difference": 0.005, "mean_absolute_difference_as_percent_of_the_mean_size": 0.5, "mean_absolute_difference_in_changes_between_members_as_percent_of_their_mean_size": 16.7}}}, {"quantity": "the level +2/+1 with the passivant, in eV over the valence edge of the material that each member names", "methods_and_checks": [{"for": ["0%: a dangling bond on N, backed by two Si, with GaN"], "about": "Plane-wave PAW DFT, with waves that fade out about a cutoff of 510 eV and end at 561, the one k-point (¼, ¼, ¼) and 0.01 eV of Gaussian smearing. The meta-GGA r²SCAN and the screened hybrid HSE06 each relaxed all the atoms, at a fixed lattice. The learned potential PET-MAD proposed the forms. Each defect is in its lowest held charge, and a group such as OH is whole unless a note says otherwise. A layer's band edges are calculated apart, in the same functional on a k-mesh, and lined up by the potential at its inner atoms. They are the bulk material's, and lack a thin layer's confinement, though a monolayer's are those of the lone sheet. A crystal's have r²SCAN's shift from spin–orbit coupling, which nothing else has, and a glass's lie in the tails of its bands. Against 10 measured activation energies of H₂'s reaction with dangling bonds and of the H's loss, with zero-point terms, HSE06 was 0.35 eV off on average (16% of their size). That missed our marks, but beat predicting no change between like cases. The others' mean misses were: HISS 0.36 eV (17%), r²SCAN 0.39 eV (18%). At the Si and Ge of a channel, its barriers counted from H₂ in the gas were on average 0.33 eV too low (21%), and its energies to free an H atom 0.48 eV too high (18%). Some of the measured barriers count from H₂ dissolved in the oxide, which could move that first error by 0.1 eV (6%) either way. Those are all in Si, SiGe, SiC or SiO₂, and no other material's, passivant's or step's energy was checked. r²SCAN's anharmonic X–H stretches were on average 2.6% from 12 measured ones, some of them on free surfaces. That failed our check, as it did no better between like cases than predicting no change. Against 10 measured levels of dangling bonds at Si and SiC under SiO₂, HSE06 was 0.58 eV off on average (28% of the gap). That failed our check, as it did no better between like cases than predicting no change. On Si its +1/0 levels were on average 0.31 eV too low (28%), and its 0/−1 levels 0.13 eV too high (12%). On SiC those of a C adatom over a second-layer C, which may not be the measured centre, were 2.01 eV too high (62%). On the hollow site, which was tried afterwards, its +1/0 level was 0.43 eV too low (13%), and its 0/−1 level 0.92 eV too high (28%). Against 46 measured levels of main-group defects in bulk crystals, placed in the middle of such stacks' channels, HSE06 gave a value for 43, and was 0.13 eV off on average (7% of the gap). That missed our marks, but beat predicting no change between like cases. Against 24 measured levels of transition metals placed likewise, HSE06 was 0.18 eV off on average (13% of the gap). That passed our check. Against 9 measured levels in insulators, which are less surely assigned, HSE06 gave a value for 7, and was 0.54 eV off on average (8% of the insulator's calculated gap), mostly too low. That missed our marks, but beat predicting no change between like cases. Against 36 measured valence offsets at insulators, HSE06 was 0.73 eV off on average (36% of their size), mostly too low. That missed our marks, but beat predicting no change between like cases. HSE06's isotropic hyperfine couplings were a median of 22% from 9 measured ones. That missed our marks, but beat predicting no change between like cases. For Si₃N₄ on the polar faces of GaN, the HSE06 barrier for holes from amorphous Si₃N₄ into GaN, at its (0001) face, is 0.10 eV (23%) over the median of 4 laboratories' measurements, which span 1.6 eV. For Si₃N₄ on the polar faces of GaN, the HSE06 barrier for holes from GaN into amorphous Si₃N₄, at its (000-1) face, is 0.51 eV (11% of the latter layer's calculated gap) under the median of 2 laboratories' measurements. At the nitride's K centre (a dangling bond on Si with three N behind it), HSE06 had the neutral's spin on that Si, as measured, at 6 of 6 sites, and the measured negative U at 2 of 6 sites (with no value at 1). The mean of its two levels was 1.22 eV too low (27% of the gap). This is no independent check. "}, {"for": ["25%: a dangling bond on N, backed by two Si, with Al₀.₂₅Ga₀.₇₅N"], "about": "Plane-wave PAW DFT, with waves that fade out about a cutoff of 510 eV and end at 561, the one k-point (¼, ¼, ¼) and 0.01 eV of Gaussian smearing. The meta-GGA r²SCAN and the screened hybrid HSE06 each relaxed all the atoms, at a fixed lattice. The learned potential PET-MAD proposed the forms. Each defect is in its lowest held charge, and a group such as OH is whole unless a note says otherwise. A layer's band edges are calculated apart, in the same functional on a k-mesh, and lined up by the potential at its inner atoms. They are the bulk material's, and lack a thin layer's confinement, though a monolayer's are those of the lone sheet. A crystal's have r²SCAN's shift from spin–orbit coupling, which nothing else has, and a glass's lie in the tails of its bands. Against 10 measured activation energies of H₂'s reaction with dangling bonds and of the H's loss, with zero-point terms, HSE06 was 0.35 eV off on average (16% of their size). That missed our marks, but beat predicting no change between like cases. The others' mean misses were: HISS 0.36 eV (17%), r²SCAN 0.39 eV (18%). At the Si and Ge of a channel, its barriers counted from H₂ in the gas were on average 0.33 eV too low (21%), and its energies to free an H atom 0.48 eV too high (18%). Some of the measured barriers count from H₂ dissolved in the oxide, which could move that first error by 0.1 eV (6%) either way. Those are all in Si, SiGe, SiC or SiO₂, and no other material's, passivant's or step's energy was checked. r²SCAN's anharmonic X–H stretches were on average 2.6% from 12 measured ones, some of them on free surfaces. That failed our check, as it did no better between like cases than predicting no change. Against 10 measured levels of dangling bonds at Si and SiC under SiO₂, HSE06 was 0.58 eV off on average (28% of the gap). That failed our check, as it did no better between like cases than predicting no change. On Si its +1/0 levels were on average 0.31 eV too low (28%), and its 0/−1 levels 0.13 eV too high (12%). On SiC those of a C adatom over a second-layer C, which may not be the measured centre, were 2.01 eV too high (62%). On the hollow site, which was tried afterwards, its +1/0 level was 0.43 eV too low (13%), and its 0/−1 level 0.92 eV too high (28%). Against 46 measured levels of main-group defects in bulk crystals, placed in the middle of such stacks' channels, HSE06 gave a value for 43, and was 0.13 eV off on average (7% of the gap). That missed our marks, but beat predicting no change between like cases. Against 24 measured levels of transition metals placed likewise, HSE06 was 0.18 eV off on average (13% of the gap). That passed our check. Against 9 measured levels in insulators, which are less surely assigned, HSE06 gave a value for 7, and was 0.54 eV off on average (8% of the insulator's calculated gap), mostly too low. That missed our marks, but beat predicting no change between like cases. Against 36 measured valence offsets at insulators, HSE06 was 0.73 eV off on average (36% of their size), mostly too low. That missed our marks, but beat predicting no change between like cases. HSE06's isotropic hyperfine couplings were a median of 22% from 9 measured ones. That missed our marks, but beat predicting no change between like cases. For Si₃N₄ on the polar faces of Al₀.₂₅Ga₀.₇₅N, the HSE06 barrier for holes from Al₀.₂₅Ga₀.₇₅N into amorphous Si₃N₄, at its (0001) face, is 0.83 eV (19% of the latter layer's calculated gap) under one laboratory's measurement. For Si₃N₄ on the polar faces of Al₀.₂₅Ga₀.₇₅N, the HSE06 barrier for electrons from Al₀.₂₅Ga₀.₇₅N into amorphous Si₃N₄, at its (0001) face, is 0.70 eV (94%) over one laboratory's measurement. At the nitride's K centre (a dangling bond on Si with three N behind it), HSE06 had the neutral's spin on that Si, as measured, at 6 of 6 sites, and the measured negative U at 2 of 6 sites (with no value at 1). The mean of its two levels was 1.22 eV too low (27% of the gap). This is no independent check. "}], "members": [{"member": "0%: a dangling bond on N, backed by two Si, with GaN", "note": "The stack was built round an H atom at this site, so a larger passivant may have less room than one that was there as the insulator grew. In HSE06's charge +2 the passivant has left the defect's own atoms, and bonds to Si209. In HSE06's charge +1 the passivant has left the defect's own atoms, and bonds to Si209. In HSE06's charge 0 the passivant has left the defect's own atoms, and bonds to Si209. With the passivant: In HSE06's charge +2, +1 and 0 every held start rebonded, so that the defect left the site at which it was made, or spread into the glass.", "HSE06": 0.78, "HISS": 0.96, "TASK": 0.35, "r²SCAN": 0.26}, {"member": "25%: a dangling bond on N, backed by two Si, with Al₀.₂₅Ga₀.₇₅N", "note": "The stack was built round an H atom at this site, so a larger passivant may have less room than one that was there as the insulator grew. In HSE06's charge +2 the passivant has left the defect's own atoms, and bonds to Si209. In HSE06's charge +1 the passivant has left the defect's own atoms, and bonds to Si209. In HSE06's charge 0 the passivant has left the defect's own atoms, and bonds to Si209. With the passivant: In HSE06's charge +2, +1 and 0 every held start rebonded, so that the defect left the site at which it was made, or spread into the glass.", "HSE06": 1.2, "HISS": 1.42, "TASK": 0.81, "r²SCAN": 0.67}], "agreement": {"margin": 0.05, "HISS against HSE06": {"on_each_member's_sign": {"agree": 2, "disagree": 0}, "on_each_pair's_order": {"agree": 1, "disagree": 0}, "mean_difference": 0.2, "mean_absolute_difference_as_percent_of_the_mean_size": 20.2, "mean_absolute_difference_in_changes_between_members_as_percent_of_their_mean_size": 9.5}, "TASK against HSE06": {"on_each_member's_sign": {"agree": 2, "disagree": 0}, "on_each_pair's_order": {"agree": 1, "disagree": 0}, "mean_difference": -0.41, "mean_absolute_difference_as_percent_of_the_mean_size": 41.4, "mean_absolute_difference_in_changes_between_members_as_percent_of_their_mean_size": 9.5}, "r²SCAN against HSE06": {"on_each_member's_sign": {"agree": 2, "disagree": 0}, "on_each_pair's_order": {"agree": 1, "disagree": 0}, "mean_difference": -0.525, "mean_absolute_difference_as_percent_of_the_mean_size": 53.0, "mean_absolute_difference_in_changes_between_members_as_percent_of_their_mean_size": 2.4}}}, {"quantity": "the level +1/0 with the passivant, in eV over the valence edge of the material that each member names", "methods_and_checks": [{"for": ["0%: a dangling bond on N, backed by two Si, with GaN"], "about": "Plane-wave PAW DFT, with waves that fade out about a cutoff of 510 eV and end at 561, the one k-point (¼, ¼, ¼) and 0.01 eV of Gaussian smearing. The meta-GGA r²SCAN and the screened hybrid HSE06 each relaxed all the atoms, at a fixed lattice. The learned potential PET-MAD proposed the forms. Each defect is in its lowest held charge, and a group such as OH is whole unless a note says otherwise. A layer's band edges are calculated apart, in the same functional on a k-mesh, and lined up by the potential at its inner atoms. They are the bulk material's, and lack a thin layer's confinement, though a monolayer's are those of the lone sheet. A crystal's have r²SCAN's shift from spin–orbit coupling, which nothing else has, and a glass's lie in the tails of its bands. Against 10 measured activation energies of H₂'s reaction with dangling bonds and of the H's loss, with zero-point terms, HSE06 was 0.35 eV off on average (16% of their size). That missed our marks, but beat predicting no change between like cases. The others' mean misses were: HISS 0.36 eV (17%), r²SCAN 0.39 eV (18%). At the Si and Ge of a channel, its barriers counted from H₂ in the gas were on average 0.33 eV too low (21%), and its energies to free an H atom 0.48 eV too high (18%). Some of the measured barriers count from H₂ dissolved in the oxide, which could move that first error by 0.1 eV (6%) either way. Those are all in Si, SiGe, SiC or SiO₂, and no other material's, passivant's or step's energy was checked. r²SCAN's anharmonic X–H stretches were on average 2.6% from 12 measured ones, some of them on free surfaces. That failed our check, as it did no better between like cases than predicting no change. Against 10 measured levels of dangling bonds at Si and SiC under SiO₂, HSE06 was 0.58 eV off on average (28% of the gap). That failed our check, as it did no better between like cases than predicting no change. On Si its +1/0 levels were on average 0.31 eV too low (28%), and its 0/−1 levels 0.13 eV too high (12%). On SiC those of a C adatom over a second-layer C, which may not be the measured centre, were 2.01 eV too high (62%). On the hollow site, which was tried afterwards, its +1/0 level was 0.43 eV too low (13%), and its 0/−1 level 0.92 eV too high (28%). Against 46 measured levels of main-group defects in bulk crystals, placed in the middle of such stacks' channels, HSE06 gave a value for 43, and was 0.13 eV off on average (7% of the gap). That missed our marks, but beat predicting no change between like cases. Against 24 measured levels of transition metals placed likewise, HSE06 was 0.18 eV off on average (13% of the gap). That passed our check. Against 9 measured levels in insulators, which are less surely assigned, HSE06 gave a value for 7, and was 0.54 eV off on average (8% of the insulator's calculated gap), mostly too low. That missed our marks, but beat predicting no change between like cases. Against 36 measured valence offsets at insulators, HSE06 was 0.73 eV off on average (36% of their size), mostly too low. That missed our marks, but beat predicting no change between like cases. HSE06's isotropic hyperfine couplings were a median of 22% from 9 measured ones. That missed our marks, but beat predicting no change between like cases. For Si₃N₄ on the polar faces of GaN, the HSE06 barrier for holes from amorphous Si₃N₄ into GaN, at its (0001) face, is 0.10 eV (23%) over the median of 4 laboratories' measurements, which span 1.6 eV. For Si₃N₄ on the polar faces of GaN, the HSE06 barrier for holes from GaN into amorphous Si₃N₄, at its (000-1) face, is 0.51 eV (11% of the latter layer's calculated gap) under the median of 2 laboratories' measurements. At the nitride's K centre (a dangling bond on Si with three N behind it), HSE06 had the neutral's spin on that Si, as measured, at 6 of 6 sites, and the measured negative U at 2 of 6 sites (with no value at 1). The mean of its two levels was 1.22 eV too low (27% of the gap). This is no independent check. "}, {"for": ["25%: a dangling bond on N, backed by two Si, with Al₀.₂₅Ga₀.₇₅N"], "about": "Plane-wave PAW DFT, with waves that fade out about a cutoff of 510 eV and end at 561, the one k-point (¼, ¼, ¼) and 0.01 eV of Gaussian smearing. The meta-GGA r²SCAN and the screened hybrid HSE06 each relaxed all the atoms, at a fixed lattice. The learned potential PET-MAD proposed the forms. Each defect is in its lowest held charge, and a group such as OH is whole unless a note says otherwise. A layer's band edges are calculated apart, in the same functional on a k-mesh, and lined up by the potential at its inner atoms. They are the bulk material's, and lack a thin layer's confinement, though a monolayer's are those of the lone sheet. A crystal's have r²SCAN's shift from spin–orbit coupling, which nothing else has, and a glass's lie in the tails of its bands. Against 10 measured activation energies of H₂'s reaction with dangling bonds and of the H's loss, with zero-point terms, HSE06 was 0.35 eV off on average (16% of their size). That missed our marks, but beat predicting no change between like cases. The others' mean misses were: HISS 0.36 eV (17%), r²SCAN 0.39 eV (18%). At the Si and Ge of a channel, its barriers counted from H₂ in the gas were on average 0.33 eV too low (21%), and its energies to free an H atom 0.48 eV too high (18%). Some of the measured barriers count from H₂ dissolved in the oxide, which could move that first error by 0.1 eV (6%) either way. Those are all in Si, SiGe, SiC or SiO₂, and no other material's, passivant's or step's energy was checked. r²SCAN's anharmonic X–H stretches were on average 2.6% from 12 measured ones, some of them on free surfaces. That failed our check, as it did no better between like cases than predicting no change. Against 10 measured levels of dangling bonds at Si and SiC under SiO₂, HSE06 was 0.58 eV off on average (28% of the gap). That failed our check, as it did no better between like cases than predicting no change. On Si its +1/0 levels were on average 0.31 eV too low (28%), and its 0/−1 levels 0.13 eV too high (12%). On SiC those of a C adatom over a second-layer C, which may not be the measured centre, were 2.01 eV too high (62%). On the hollow site, which was tried afterwards, its +1/0 level was 0.43 eV too low (13%), and its 0/−1 level 0.92 eV too high (28%). Against 46 measured levels of main-group defects in bulk crystals, placed in the middle of such stacks' channels, HSE06 gave a value for 43, and was 0.13 eV off on average (7% of the gap). That missed our marks, but beat predicting no change between like cases. Against 24 measured levels of transition metals placed likewise, HSE06 was 0.18 eV off on average (13% of the gap). That passed our check. Against 9 measured levels in insulators, which are less surely assigned, HSE06 gave a value for 7, and was 0.54 eV off on average (8% of the insulator's calculated gap), mostly too low. That missed our marks, but beat predicting no change between like cases. Against 36 measured valence offsets at insulators, HSE06 was 0.73 eV off on average (36% of their size), mostly too low. That missed our marks, but beat predicting no change between like cases. HSE06's isotropic hyperfine couplings were a median of 22% from 9 measured ones. That missed our marks, but beat predicting no change between like cases. For Si₃N₄ on the polar faces of Al₀.₂₅Ga₀.₇₅N, the HSE06 barrier for holes from Al₀.₂₅Ga₀.₇₅N into amorphous Si₃N₄, at its (0001) face, is 0.83 eV (19% of the latter layer's calculated gap) under one laboratory's measurement. For Si₃N₄ on the polar faces of Al₀.₂₅Ga₀.₇₅N, the HSE06 barrier for electrons from Al₀.₂₅Ga₀.₇₅N into amorphous Si₃N₄, at its (0001) face, is 0.70 eV (94%) over one laboratory's measurement. At the nitride's K centre (a dangling bond on Si with three N behind it), HSE06 had the neutral's spin on that Si, as measured, at 6 of 6 sites, and the measured negative U at 2 of 6 sites (with no value at 1). The mean of its two levels was 1.22 eV too low (27% of the gap). This is no independent check. "}], "members": [{"member": "0%: a dangling bond on N, backed by two Si, with GaN", "note": "The stack was built round an H atom at this site, so a larger passivant may have less room than one that was there as the insulator grew. In HSE06's charge +2 the passivant has left the defect's own atoms, and bonds to Si209. In HSE06's charge +1 the passivant has left the defect's own atoms, and bonds to Si209. In HSE06's charge 0 the passivant has left the defect's own atoms, and bonds to Si209. With the passivant: In HSE06's charge +2, +1 and 0 every held start rebonded, so that the defect left the site at which it was made, or spread into the glass.", "HSE06": 2.34, "HISS": 2.68, "TASK": 1.95, "r²SCAN": 1.76}, {"member": "25%: a dangling bond on N, backed by two Si, with Al₀.₂₅Ga₀.₇₅N", "note": "The stack was built round an H atom at this site, so a larger passivant may have less room than one that was there as the insulator grew. In HSE06's charge +2 the passivant has left the defect's own atoms, and bonds to Si209. In HSE06's charge +1 the passivant has left the defect's own atoms, and bonds to Si209. In HSE06's charge 0 the passivant has left the defect's own atoms, and bonds to Si209. With the passivant: In HSE06's charge +2, +1 and 0 every held start rebonded, so that the defect left the site at which it was made, or spread into the glass.", "HSE06": 2.66, "HISS": 3.2, "TASK": 2.37, "r²SCAN": 2.13}], "agreement": {"margin": 0.05, "HISS against HSE06": {"on_each_member's_sign": {"agree": 2, "disagree": 0}, "on_each_pair's_order": {"agree": 1, "disagree": 0}, "mean_difference": 0.44, "mean_absolute_difference_as_percent_of_the_mean_size": 17.6, "mean_absolute_difference_in_changes_between_members_as_percent_of_their_mean_size": 62.5}, "TASK against HSE06": {"on_each_member's_sign": {"agree": 2, "disagree": 0}, "on_each_pair's_order": {"agree": 1, "disagree": 0}, "mean_difference": -0.34, "mean_absolute_difference_as_percent_of_the_mean_size": 13.6, "mean_absolute_difference_in_changes_between_members_as_percent_of_their_mean_size": 31.2}, "r²SCAN against HSE06": {"on_each_member's_sign": {"agree": 2, "disagree": 0}, "on_each_pair's_order": {"agree": 1, "disagree": 0}, "mean_difference": -0.555, "mean_absolute_difference_as_percent_of_the_mean_size": 22.2, "mean_absolute_difference_in_changes_between_members_as_percent_of_their_mean_size": 15.6}}}]}